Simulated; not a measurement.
{"formula": "Sr2Sn3", "space_group": "Immm", "property": "orbital make-up of the electronic states", "method": {"name": "r²SCAN, with Löwdin's projections of the states", "program": "our DFT code", "known_error": "In our tests on 61 crystals, our DFT code and VASP agreed within 0.05 eV on a centre and 1 point on a share nine times in ten, but another choice of orbitals often changes a share by 10 to 60% of itself, and typically moves a centre by 0.1 eV, or by 0.3 for an early metal's d and 0.7 for a metal's p."}, "notes": ["Our DFT code projects the states on free atoms' orbitals, made orthogonal by Löwdin's method, and our own script averages over energy, so counts and shares are approximate.", "A shell's centre is the mean energy of the middle 80% of its filled states, over all its element's atoms, and its marks are the means around their 10% and 90% points. Its count includes its share of the bonds, so a formally empty shell has one too.", "Energies are from the Fermi level, and states are counted down to −17 eV. A shell may have gaps between its marks, so its centre is a mean and needn't be a level. Weight in a distant band can pull a mark far out, and the centre too.", "Densities of states are of both spins, and are converged to about 5%, except beside narrow peaks and in dips. Those at the Fermi level are averaged over about 0.1 eV, so beside a steep edge they take in its tail.", "The rest of the states lies in shells that aren't named, such as most elements' outer s, or in no orbital, as between the atoms. Most metals' empty p shells aren't projected on, so their neighbours' counts and shares take in part of that weight.", "The empty d shell of Sr is projected on for the shares, and not for the counts.", "The d shell of Sr is wide enough to take in part of the neighbours' states, so its weight at the Fermi level can be too high.", "These states are calculated without spin–orbit coupling, which would split Sn 5p."], "structure": {"cell": {"a": 4.652, "b": 6.994, "c": 10.084}, "sites": [["Sr", "4i", 0, 0, 0.2825], ["Sn", "2b", 0, 0.5, 0.5], ["Sn", "4g", 0, 0.2888, 0]], "relaxed_in": "r²SCAN", "starting_structure": "a calculated one from the Alexandria database"}, "values": {"filled_shells": {"Sn 5s": {"electrons_per_atom": 1.6, "centre_eV": -7.01, "lower_mark_eV": -9.1, "upper_mark_eV": -2.7}, "Sn 5p": {"electrons_per_atom": 3.2, "centre_eV": -2.06, "lower_mark_eV": -5.9, "upper_mark_eV": -0.4}}, "states_at_the_fermi_level_per_eV_per_atom": 0.47, "mean_states_per_eV_per_atom_in_ranges_from_the_fermi_level": {"−1.5 to 0 eV": 0.64, "−0.3 to 0 eV": 0.5, "0 to 0.3 eV": 0.48, "0 to 1.5 eV": 0.39}, "shares_at_the_fermi_level_percent": {"Sn 5p": 57, "Sr 4d": 31, "Sn 5s": 8, "the rest": 4}, "states_at_the_fermi_level_per_eV_per_atom_of_its_element": {"Sr 4d": 0.36, "Sn 5s": 0.064, "Sn 5p": 0.44}}, "ground_state": {"method": "r²SCAN", "program": "our DFT code", "energy_above_hull_meV_per_atom": 81, "magnetic_order": "none"}, "notes_on_the_results": {"notes": ["Within 1.5 eV of the Fermi level the density of states, per eV and atom and averaged over about 0.1 eV, is highest (0.84) at −0.50 eV. It stays above half of that from −2.98 to +0.53 eV, which reaches beyond those 1.5 eV. Within 1.5 eV of the Fermi level it is lowest (0.30) at +0.75 eV.", "The remaining notes are on the crystal's structure and ground state.", "Another structure of this formula, one built by analogy in space group P4/mbm, lies 27 meV per atom below the crystal."]}, "run_times": {"this_property": ["Our DFT code, r²SCAN single point with density of states, 2 runs (5 atoms, 9×9×9 k-mesh, 17×17×17 k-mesh for the density of states): 27 to 56 s each on 16 vCPUs.", "Of these, the runs added for the analysis of the shells (methods run: r²SCAN) used 7.2 vCPU-minutes.", "Of these, the runs added for the analysis of the Fermi level (methods run: r²SCAN) used 15 vCPU-minutes.", "A calculation may also rest on runs that weren't added for it."]}}